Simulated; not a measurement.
{"formula": "C10H10N5O6V", "space_group": "P-1", "property": "electric field gradients and quadrupole couplings", "method": {"name": "r²SCAN+rVV10", "program": "dft", "known_error": "In our tests on 74 crystals, 83 quadrupole couplings of various elements lay typically 10% from the measured ones, and within 25% four times in five, though small ones can be far off."}, "notes": ["The gradients are for atoms at rest. Vzz is the tensor's principal value of largest size. A coupling is the size of eQVzz/h, for the isotope's tabulated quadrupole moment Q (Stone, IAEA, INDC(NDS)-0833, 2021). A site's number counts its element's sites in the structure's order.", "Our tests had no ²H, and no ¹⁴N in a molecule. Where water or a CH₃, NH₃ or NH₄ group turns, a measured coupling is an average, and can be far smaller.", "The remaining notes are on the crystal's structure and ground state.", "In a crystal of molecules, the gap in r²SCAN+rVV10 was typically 35 to 45% narrower than by G₀W₀ in our tests."], "caution": "Some of these results are doubtful; see the notes after them.", "values": {"sites": {"V": {"Vzz_1e21_V_per_m2": -7.55, "asymmetry": 0.67, "Vzz_axis": "at 37° to its shortest bond (to O)", "isotope": "51V", "quadrupole_coupling_size_MHz": 9.49, "highest_NQR_line_MHz": 1.94}, "C1": {"Vzz_1e21_V_per_m2": 3.32, "asymmetry": 0.64}, "C2": {"Vzz_1e21_V_per_m2": 3.88, "asymmetry": 0.64}, "C3": {"Vzz_1e21_V_per_m2": 2.97, "asymmetry": 0.78}, "C4": {"Vzz_1e21_V_per_m2": 2.42, "asymmetry": 0.79}, "C5": {"Vzz_1e21_V_per_m2": 3.75, "asymmetry": 0.65}, "C6": {"Vzz_1e21_V_per_m2": 3.72, "asymmetry": 0.62}, "C7": {"Vzz_1e21_V_per_m2": 3.64, "asymmetry": 0.58}, "C8": {"Vzz_1e21_V_per_m2": 3.14, "asymmetry": 0.77}, "C9": {"Vzz_1e21_V_per_m2": 3.48, "asymmetry": 0.55}, "C10": {"Vzz_1e21_V_per_m2": 2.16, "asymmetry": 0.84}, "O1": {"Vzz_1e21_V_per_m2": 4.84, "asymmetry": 0.37, "isotope": "17O", "quadrupole_coupling_size_MHz": 3.0, "highest_NQR_line_MHz": 0.876}, "O2": {"Vzz_1e21_V_per_m2": 4.66, "asymmetry": 0.46, "isotope": "17O", "quadrupole_coupling_size_MHz": 2.88, "highest_NQR_line_MHz": 0.833}, "O3": {"Vzz_1e21_V_per_m2": 11.2, "asymmetry": 0.57, "isotope": "17O", "quadrupole_coupling_size_MHz": 6.93, "highest_NQR_line_MHz": 1.97}, "O4": {"Vzz_1e21_V_per_m2": -14.7, "asymmetry": 0.05, "isotope": "17O", "quadrupole_coupling_size_MHz": 9.08, "highest_NQR_line_MHz": 2.72}, "O5": {"Vzz_1e21_V_per_m2": 11.0, "asymmetry": 0.6, "isotope": "17O", "quadrupole_coupling_size_MHz": 6.8, "highest_NQR_line_MHz": 1.92}, "O6": {"Vzz_1e21_V_per_m2": -13.6, "asymmetry": 0.24, "isotope": "17O", "quadrupole_coupling_size_MHz": 8.42, "highest_NQR_line_MHz": 2.5}, "N1": {"Vzz_1e21_V_per_m2": -10.0, "asymmetry": 0.46, "isotope": "14N", "quadrupole_coupling_size_MHz": 4.95, "highest_NQR_line_MHz": 4.28}, "N2": {"Vzz_1e21_V_per_m2": 0.47, "asymmetry": 0.38, "isotope": "14N", "quadrupole_coupling_size_MHz": 0.232, "highest_NQR_line_MHz": 0.196}, "N3": {"Vzz_1e21_V_per_m2": -8.32, "asymmetry": 0.47, "isotope": "14N", "quadrupole_coupling_size_MHz": 4.11, "highest_NQR_line_MHz": 3.56}, "N4": {"Vzz_1e21_V_per_m2": -11.0, "asymmetry": 0.5, "isotope": "14N", "quadrupole_coupling_size_MHz": 5.44, "highest_NQR_line_MHz": 4.76}, "N5": {"Vzz_1e21_V_per_m2": -8.24, "asymmetry": 0.47, "isotope": "14N", "quadrupole_coupling_size_MHz": 4.07, "highest_NQR_line_MHz": 3.53}, "H1": {"Vzz_1e21_V_per_m2": 2.86, "asymmetry": 0.03, "isotope": "2H", "quadrupole_coupling_size_MHz": 0.197, "highest_NQR_line_MHz": 0.149}, "H2": {"Vzz_1e21_V_per_m2": 2.64, "asymmetry": 0.02, "isotope": "2H", "quadrupole_coupling_size_MHz": 0.183, "highest_NQR_line_MHz": 0.138}, "H3": {"Vzz_1e21_V_per_m2": 2.67, "asymmetry": 0.07, "isotope": "2H", "quadrupole_coupling_size_MHz": 0.184, "highest_NQR_line_MHz": 0.141}, "H4": {"Vzz_1e21_V_per_m2": 2.68, "asymmetry": 0.07, "isotope": "2H", "quadrupole_coupling_size_MHz": 0.185, "highest_NQR_line_MHz": 0.142}, "H5": {"Vzz_1e21_V_per_m2": 2.77, "asymmetry": 0.04, "isotope": "2H", "quadrupole_coupling_size_MHz": 0.192, "highest_NQR_line_MHz": 0.145}, "H6": {"Vzz_1e21_V_per_m2": 2.79, "asymmetry": 0.06, "isotope": "2H", "quadrupole_coupling_size_MHz": 0.193, "highest_NQR_line_MHz": 0.147}, "H7": {"Vzz_1e21_V_per_m2": 2.56, "asymmetry": 0.06, "isotope": "2H", "quadrupole_coupling_size_MHz": 0.177, "highest_NQR_line_MHz": 0.136}, "H8": {"Vzz_1e21_V_per_m2": 2.68, "asymmetry": 0.06, "isotope": "2H", "quadrupole_coupling_size_MHz": 0.185, "highest_NQR_line_MHz": 0.142}, "H9": {"Vzz_1e21_V_per_m2": 2.56, "asymmetry": 0.01, "isotope": "2H", "quadrupole_coupling_size_MHz": 0.177, "highest_NQR_line_MHz": 0.134}, "H10": {"Vzz_1e21_V_per_m2": 2.81, "asymmetry": 0.05, "isotope": "2H", "quadrupole_coupling_size_MHz": 0.194, "highest_NQR_line_MHz": 0.148}}}, "structure": {"cell": {"a": 7.684, "b": 8.076, "c": 12.074, "alpha": 75.02, "beta": 85.2, "gamma": 65.04}, "sites": [["V", "2i", 0.1457, 0.0159, 0.2135], ["C", "2i", 0.2129, 0.8047, 0.4509], ["C", "2i", 0.2321, 0.4119, 0.7675], ["C", "2i", 0.2276, 0.2622, 0.3694], ["C", "2i", 0.2346, 0.975, 0.4626], ["C", "2i", 0.2503, 0.1265, 0.8729], ["C", "2i", 0.253, 0.2917, 0.4746], ["C", "2i", 0.2633, 1.0037, 0.5671], ["C", "2i", 0.4232, 0.3287, 0.7376], ["C", "2i", 0.4266, 0.1566, 0.1054], ["C", "2i", 0.4424, 0.0447, 0.8463], ["O", "2i", 0.0749, 0.8275, 0.7842], ["O", "2i", 0.1486, 0.9121, 0.1141], ["O", "2i", 0.1679, 0.8127, 0.3475], ["O", "2i", 0.2355, 0.6721, 0.5337], ["O", "2i", 0.2469, 0.2001, 0.1267], ["O", "2i", 0.4888, 0.2696, 0.0488], ["N", "2i", 0.1467, 0.312, 0.8358], ["N", "2i", 0.1882, 0.6321, 0.0129], ["N", "2i", 0.2196, 0.1031, 0.3644], ["N", "2i", 0.273, 0.1621, 0.573], ["N", "2i", 0.4724, 0.8536, 0.2206], ["H", "2i", 0.0727, 0.6198, 0.0583], ["H", "2i", 0.1521, 0.695, 0.9268], ["H", "2i", 0.1506, 0.5627, 0.7372], ["H", "2i", 0.1815, 0.0435, 0.9275], ["H", "2i", 0.2214, 0.7217, 0.0457], ["H", "2i", 0.2123, 0.3671, 0.2893], ["H", "2i", 0.2562, 0.423, 0.4795], ["H", "2i", 0.2733, 0.8986, 0.6463], ["H", "2i", 0.3026, 0.5012, 0.0229], ["H", "2i", 0.4913, 0.4108, 0.6815]], "relaxed_in": "r²SCAN+rVV10", "starting_structure": "a measured one from the Crystallography Open Database"}, "ground_state": {"method": "r²SCAN+rVV10", "program": "dft", "energy_above_hull_meV_per_atom": 200, "magnetic_order": "none"}, "notes_on_the_results": {"notes": ["By Löwdin's projections, V's d orbitals hold 3.28 electrons, and dxy + dx²−y² − (dxz + dyz)/2 − dz² is −0.24, with z along the axis of Vzz. These counts move charge from anions to cations, so they compare only between sites with like neighbours, and to about 0.03 electron. A positive imbalance makes Vzz more positive, but uneven p orbitals, which aren't counted, often outweigh it.", "Where the asymmetry is near 1, Vzz's sign and axis say little.", "The remaining notes are on the crystal's structure and ground state.", "Its volume ends 5% smaller than in the measured structure from which it began. The calculation leaves out thermal and zero-point expansion."]}, "run_times": {"this_property": ["r²SCAN+rVV10 single point with electric field gradients (64 atoms, 75 k-points): 79 s on 16 vCPUs (Intel Xeon).", "r²SCAN+rVV10 single point (64 atoms, 75 k-points): 85 s on 16 vCPUs (Intel Xeon).", "Together these used 44 vCPU-minutes."]}}